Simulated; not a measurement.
{"material": "amorphous SiO₂/largely crystalline HfO₂ with an oxide layer of Sr", "family": "dipole layers between amorphous silica and largely crystalline hafnia", "design": {"dopant": "Sr", "codopant": null, "share": 50}, "added_cations_1e14_per_cm2": {"Sr": 7.26}, "method": "Learned potentials made this structure. NEP89 quenched the two films, and PET-MAD relaxed them, and then, with every mass set to 25 u, melted the middle of the stack at 5000 K, held it at 3200 K for 4.5 ps, cooled it to 1400 K in 9 ps and then to 100 K, and relaxed it. r²SCAN at 500 eV (PAW, Γ point, dipole correction) then relaxed it for up to 12 steps, towards 0.12 eV/Å. Atoms tagged 0 stayed where the potentials put them, and those tagged 2 moved as one body. The undoped stacks' and crystalline oxides' values were calculated beforehand in the DFT code, with the same PAW files. A threshold shift is the vacuum step of a blank, which is the same stack with a layer of HfO₂, less this stack's.", "check_against_measurements": "This method missed its check: for six elements, differences between mean shifts were 0.32 V off, where 0.25 was allowed and predicting no change gives 0.44. That supports a large change's direction, and not its size. The other quantities are unchecked. Measured with Sr alone, in other stacks: the most negative of five caps of unknown dose (Kirsch et al., Applied Physics Letters, 2008), whose shifts were 0.25 to 0.6 V in size (Sivasubramani et al., VLSI Symposium 2007).", "limits": "There is no silicon channel, gate metal or fixed charge, and the layer was put at the interface by hand. The potentials have no explicit long-range electrostatics. PET-MAD's energies favour large dipoles more than r²SCAN's do, so it probably exaggerates differences between layers. The slab's free faces can set its gap. The melt's height is fixed by an assumed volume for each oxide, which the added thickness mostly repeats.", "note": "This is one small glass. Its step scatters from glass to glass by 0.6 to 1.2 V, depending on the layer, so only the mean of many is a prediction. A state's shares are as the DFT code divides it among the atoms, and another division would give other shares.", "zero_of_the_shifts": "The blank only adds HfO₂ to HfO₂, which should shift nothing, yet its vacuum step lies 0.26 ± 0.05 V from that of the stack with no layer, for an unknown cause. So the zero of these shifts is unsure by about that much, and those from the blank were mostly more negative than the measured ones.", "threshold_shift_of_all_cells_V": {"mean": -1.185, "standard_error": 0.085, "cells": 127, "mean_from_the_stack_with_no_layer": -0.909}, "r2SCAN": {"vacuum_step_hafnia_less_silica_eV": -2.26, "slab_gap_eV": 3.239, "highest_filled_state_shares": {"O": 0.95, "Si": 0.04, "Hf": 0.0, "Sr": 0.01}, "lowest_empty_state_shares": {"O": 0.39, "Si": 0.0, "Hf": 0.61, "Sr": 0.0}, "threshold_shift_V": 0.667, "largest_force_left_eV_per_angstrom": 0.076, "dopants": {"Sr": {"effective_coordination_number": 4.84, "oxygen_bond_angstrom": 2.507, "share_of_its_oxygens_on_Si": 0.64, "share_of_its_oxygens_on_Hf": 0.39}}, "Si_O_Si_bridges": 44, "oxygens_on_one_Si": 9, "O_O_bonds": 0}, "structure_from_the_learned_potentials": {"cell_angstrom": [10.5, 10.5, 29.0], "elements": "O O O Si O O Si O O Si Si Si O O Si Si O Si O Si O Si Si Si O O Si O Si O O O Si Si O O Si O O Si O O Si O O O O O O O O O O Si O Si Si O O Si O O O O O O O O Si O O O O O O O Hf Hf Hf Hf Hf Hf O Hf O Hf O O O O Hf O Hf O O O Hf O O Hf O O O O O O Hf Hf O O O O Hf Hf O O O O O O O O O O Hf O O O O O Hf Hf Hf Hf O Hf O Hf O O O O O Hf Sr Sr O Sr Sr Sr Sr O O O Sr O O Sr O O", "tags": "1001000010000011101111011111001000101000010000101111001100011000011101012112222121111112122211222211221111112121212121112122212122112222121212211111111111111111", "positions_angstrom": [[0.488, 10.151, 12.451], [1.394, 6.51, 7.436], [8.62, 4.161, 5.178], [0.332, 5.59, 10.524], [8.257, 10.079, 8.718], [5.277, 7.773, 5.65], [3.845, 8.242, 6.218], [9.301, 0.424, 6.617], [5.233, 8.301, 10.107], [4.896, 7.31, 8.929], [1.675, 0.043, 8.804], [8.517, 4.153, 8.306], [9.757, 8.275, 7.35], [2.667, 0.768, 7.767], [8.115, 10.24, 10.312], [7.108, 1.938, 10.998], [4.145, 2.156, 10.056], [6.628, 7.547, 6.504], [3.773, 6.295, 9.752], [1.53, 8.832, 12.717], [4.606, 4.186, 11.678], [5.235, 5.94, 15.475], [4.367, 3.67, 6.221], [3.095, 6.71, 11.179], [8.847, 9.072, 11.188], [6.826, 5.684, 11.979], [8.064, 4.858, 11.256], [9.529, 5.53, 11.688], [2.022, 5.938, 6.053], [6.277, 7.185, 8.071], [6.619, 0.215, 10.68], [3.202, 4.806, 6.087], [3.911, 0.792, 6.756], [8.727, 9.536, 7.268], [6.557, 2.55, 9.549], [3.847, 7.892, 7.822], [9.614, 9.171, 12.626], [3.892, 2.138, 5.798], [4.679, 3.568, 7.81], [0.535, 7.675, 8.156], [0.061, 2.708, 6.347], [5.808, 1.946, 12.118], [7.195, 4.681, 5.849], [7.486, 8.92, 6.436], [1.434, 8.998, 8.4], [0.747, 5.16, 5.336], [6.335, 5.178, 16.408], [3.81, 9.864, 5.976], [0.148, 6.933, 9.589], [8.692, 1.188, 10.91], [5.32, 4.977, 14.108], [3.161, 2.025, 12.559], [7.202, 4.192, 7.387], [10.064, 4.243, 5.998], [7.868, 3.318, 11.705], [5.307, 5.364, 12.518], [5.148, 2.332, 8.739], [7.341, 6.294, 5.788], [0.371, 0.977, 8.603], [4.35, 2.59, 11.662], [2.12, 0.22, 10.3], [2.702, 7.331, 5.464], [9.688, 4.899, 7.449], [8.979, 2.593, 8.423], [5.714, 4.137, 5.371], [0.414, 4.136, 9.955], [4.217, 6.569, 12.37], [8.102, 4.958, 9.645], [9.943, 1.676, 7.471], [1.717, 5.83, 11.478], [5.21, 1.019, 7.752], [2.482, 8.236, 11.516], [10.038, 0.867, 23.822], [1.334, 10.09, 18.294], [10.026, 4.482, 20.211], [1.288, 3.26, 21.806], [3.041, 4.677, 22.287], [1.288, 2.014, 23.394], [8.294, 7.259, 23.397], [9.892, 5.8, 17.844], [6.54, 4.678, 22.286], [8.497, 3.158, 19.68], [4.758, 9.559, 18.019], [8.3, 8.248, 19.631], [1.265, 4.75, 18.103], [3.215, 0.472, 18.356], [6.595, 7.026, 20.01], [8.3, 8.508, 21.814], [6.55, 4.108, 20.026], [1.29, 5.788, 22.006], [10.041, 9.923, 22.3], [1.292, 8.509, 21.813], [1.261, 3.479, 19.691], [10.183, 7.226, 19.328], [10.044, 8.555, 23.776], [3.04, 8.557, 23.77], [8.289, 2.012, 23.392], [3.038, 3.31, 23.762], [4.648, 4.32, 18.17], [6.526, 5.6, 18.423], [10.039, 3.308, 23.767], [4.789, 0.539, 22.003], [9.957, 9.646, 20.106], [8.284, 9.491, 17.927], [6.562, 9.616, 20.055], [3.058, 7.158, 19.903], [4.86, 8.253, 19.714], [3.087, 5.917, 18.214], [4.791, 5.792, 21.998], [8.399, 4.377, 18.117], [6.537, 3.308, 23.758], [3.032, 4.536, 20.156], [3.038, 9.925, 22.296], [6.567, 0.235, 18.04], [3.044, 6.114, 23.815], [5.136, 1.586, 18.659], [8.292, 0.535, 22.007], [1.92, 7.482, 17.711], [10.1, 0.808, 16.371], [2.768, 2.094, 19.471], [3.039, 0.869, 23.818], [9.88, 6.182, 15.972], [1.287, 0.537, 22.009], [4.787, 3.265, 21.803], [6.539, 9.926, 22.295], [10.355, 2.132, 19.207], [6.541, 6.115, 23.814], [4.921, 6.904, 18.152], [8.295, 3.26, 21.805], [8.292, 5.788, 22.003], [9.893, 0.391, 18.227], [4.582, 3.159, 19.738], [4.788, 2.015, 23.388], [4.792, 7.261, 23.393], [10.04, 6.113, 23.819], [10.041, 4.675, 22.291], [5.668, 7.462, 15.213], [1.291, 7.26, 23.398], [3.213, 1.089, 16.497], [6.542, 8.557, 23.767], [3.148, 9.697, 20.136], [4.79, 8.514, 21.811], [6.537, 0.868, 23.816], [1.397, 8.411, 19.539], [5.015, 2.791, 16.156], [0.651, 2.068, 11.173], [6.652, 0.997, 16.257], [4.301, 10.087, 11.139], [8.615, 1.472, 14.643], [1.616, 1.149, 14.592], [0.302, 5.149, 13.889], [0.053, 2.795, 13.804], [8.697, 9.56, 13.858], [3.688, 5.837, 16.064], [8.047, 7.925, 15.668], [8.062, 6.907, 17.981], [2.412, 9.228, 13.977], [3.555, 8.459, 15.944], [7.986, 1.427, 18.875], [0.16, 7.873, 12.936]]}, "structure_after_r2SCAN": {"cell_angstrom": [10.5, 10.5, 29.0], "elements": "O O O Si O O Si O O Si Si Si O O Si Si O Si O Si O Si Si Si O O Si O Si O O O Si Si O O Si O O Si O O Si O O O O O O O O O O Si O Si Si O O Si O O O O O O O O Si O O O O O O O Hf Hf Hf Hf Hf Hf O Hf O Hf O O O O Hf O Hf O O O Hf O O Hf O O O O O O Hf Hf O O O O Hf Hf O O O O O O O O O O Hf O O O O O Hf Hf Hf Hf O Hf O Hf O O O O O Hf Sr Sr O Sr Sr Sr Sr O O O Sr O O Sr O O", "tags": "1001000010000011101111011111001000101000010000101111001100011000011101012112222121111112122211222211221111112121212121112122212122112222121212211111111111111111", "positions_angstrom": [[0.468, 10.213, 12.191], [1.394, 6.51, 7.436], [8.62, 4.161, 5.178], [0.342, 5.599, 10.445], [8.257, 10.079, 8.718], [5.277, 7.773, 5.65], [3.845, 8.242, 6.218], [9.301, 0.424, 6.617], [5.196, 8.25, 10.156], [4.896, 7.31, 8.929], [1.675, 0.043, 8.804], [8.517, 4.153, 8.306], [9.757, 8.275, 7.35], [2.667, 0.768, 7.767], [8.081, 10.236, 10.296], [7.13, 1.971, 10.969], [4.161, 2.11, 10.049], [6.628, 7.547, 6.504], [3.835, 6.199, 9.636], [1.593, 8.948, 12.341], [4.774, 4.234, 11.397], [5.515, 6.099, 15.049], [4.367, 3.67, 6.221], [3.117, 6.687, 11.01], [8.806, 9.018, 11.091], [6.894, 5.81, 11.812], [8.125, 4.903, 11.208], [9.592, 5.548, 11.644], [2.022, 5.938, 6.053], [6.277, 7.185, 8.071], [6.594, 0.246, 10.636], [3.202, 4.806, 6.087], [3.911, 0.792, 6.756], [8.727, 9.536, 7.268], [6.562, 2.583, 9.536], [3.847, 7.892, 7.822], [9.676, 9.176, 12.456], [3.892, 2.138, 5.798], [4.679, 3.568, 7.81], [0.535, 7.675, 8.156], [0.061, 2.708, 6.347], [5.869, 2.002, 12.124], [7.195, 4.681, 5.849], [7.486, 8.92, 6.436], [1.434, 8.998, 8.4], [0.747, 5.16, 5.336], [6.797, 5.538, 15.887], [3.81, 9.864, 5.976], [0.129, 6.968, 9.581], [8.672, 1.17, 10.957], [5.468, 4.949, 13.832], [3.283, 2.255, 12.58], [7.202, 4.192, 7.387], [10.064, 4.243, 5.998], [7.907, 3.364, 11.672], [5.378, 5.431, 12.274], [5.148, 2.332, 8.739], [7.341, 6.294, 5.788], [0.371, 0.977, 8.603], [4.442, 2.667, 11.587], [2.159, 0.215, 10.297], [2.702, 7.331, 5.464], [9.688, 4.899, 7.449], [8.979, 2.593, 8.423], [5.714, 4.137, 5.371], [0.39, 4.172, 9.822], [4.191, 6.55, 12.246], [8.127, 4.996, 9.61], [9.943, 1.676, 7.471], [1.765, 5.787, 11.346], [5.21, 1.019, 7.752], [2.471, 8.199, 11.179], [10.486, 1.0, 23.254], [1.759, 10.214, 17.734], [10.466, 4.621, 19.631], [1.737, 3.393, 21.238], [3.489, 4.81, 21.719], [1.736, 2.148, 22.826], [8.742, 7.392, 22.829], [10.344, 5.905, 17.426], [6.989, 4.811, 21.719], [8.93, 3.266, 19.117], [5.191, 9.646, 17.446], [8.724, 8.387, 19.1], [1.709, 4.822, 17.548], [3.662, 0.578, 17.83], [7.017, 7.154, 19.5], [8.748, 8.642, 21.246], [6.981, 4.231, 19.488], [1.738, 5.921, 21.439], [10.489, 10.056, 21.732], [1.74, 8.642, 21.246], [1.698, 3.577, 19.133], [10.614, 7.362, 18.88], [10.492, 8.688, 23.208], [3.488, 8.69, 23.202], [8.738, 2.145, 22.824], [3.486, 3.443, 23.194], [5.111, 4.396, 17.566], [6.962, 5.726, 17.925], [10.487, 3.441, 23.199], [5.237, 0.672, 21.435], [10.391, 9.791, 19.561], [8.686, 9.6, 17.386], [6.993, 9.75, 19.512], [3.481, 7.311, 19.382], [5.293, 8.384, 19.163], [3.495, 6.028, 17.73], [5.24, 5.925, 21.431], [8.815, 4.486, 17.578], [6.986, 3.442, 23.19], [3.479, 4.668, 19.584], [3.486, 10.058, 21.728], [6.981, 0.357, 17.475], [3.493, 6.248, 23.247], [5.553, 1.633, 18.206], [8.74, 0.668, 21.44], [2.267, 7.564, 17.221], [10.43, 0.972, 15.872], [3.196, 2.237, 18.869], [3.488, 1.002, 23.25], [10.284, 6.257, 15.563], [1.736, 0.67, 21.441], [5.235, 3.398, 21.236], [6.987, 10.059, 21.727], [10.774, 2.254, 18.667], [6.99, 6.248, 23.246], [5.342, 6.996, 17.666], [8.744, 3.393, 21.238], [8.74, 5.921, 21.435], [10.284, 0.512, 17.7], [5.029, 3.279, 19.152], [5.236, 2.148, 22.82], [5.241, 7.394, 22.825], [10.488, 6.246, 23.251], [10.489, 4.808, 21.724], [5.845, 7.596, 14.595], [1.74, 7.393, 22.83], [3.621, 1.122, 15.958], [6.991, 8.69, 23.199], [3.589, 9.84, 19.585], [5.239, 8.647, 21.243], [6.985, 1.002, 23.248], [1.811, 8.551, 18.998], [5.274, 2.823, 15.396], [0.673, 2.148, 11.013], [6.974, 1.186, 15.736], [4.336, 10.072, 11.187], [8.849, 1.559, 14.123], [1.812, 1.242, 14.281], [0.678, 5.126, 13.634], [0.257, 2.85, 13.39], [8.803, 9.585, 13.701], [3.998, 6.002, 15.669], [8.291, 7.776, 15.214], [8.522, 7.007, 17.537], [2.637, 9.436, 13.446], [3.801, 8.615, 15.408], [8.406, 1.544, 18.317], [0.291, 7.943, 12.736]]}, "run_times": ["melt and quench of 2 cells with the learned potential PET-MAD, 64 runs (160 atoms): 2,060 to 5,392 s each on 4 vCPUs (AMD EPYC, Intel Xeon).", "r²SCAN relaxation, 127 runs (160 atoms): 83 to 706 s each on 16 vCPUs (AMD EPYC, Intel Xeon).", "HSE06 single point, 4 runs (160 atoms): 406 to 810 s each on 16 vCPUs (AMD EPYC, Intel Xeon)."]}